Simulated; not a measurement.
{"formula": "AlF3", "space_group": "P4/nmm", "property": "large polarons", "method": {"name": "r²SCAN, by Fröhlich's model and Feynman's solution of it, from the band masses, the Born charges and the vibrations at Γ", "program": "dft", "known_error": "In our tests on six simple semiconductors and halides, the electrons' coupling lay within 20% of the value that follows from measurements in five (listed by Devreese, arXiv:cond-mat/0004497) and was half of it in CuCl (whose measured phonon we took from memory), and holes, edges of d or f bands and compounds of Pb, Bi or Po weren't tested."}, "notes": ["Masses are in electron masses, at the polar phonons' energy from each band edge, and α is the Fröhlich coupling. The model leaves out short-range forces, which can trap a carrier whatever its α.", "The remaining notes are on the crystal's structure and ground state.", "A real form can lie above another if it is made at high pressure or temperature. DFT can also misrank two forms, as r²SCAN puts rutile above anatase, and hcp Co above bcc.", "The gap of a halide in r²SCAN is typically 25 to 35% too narrow, by our tests."], "caution": "Some of these results are doubtful; see the notes after them.", "structure": {"origin_choice": 2, "cell": {"a": 10.2, "c": 7.188}, "sites": [["Al", "2c", 0.25, 0.25, 0.0907], ["Al", "2c", 0.25, 0.25, 0.5876], ["Al", "4d", 0, 0, 0], ["Al", "8i", 0.25, 0.5864, 0.6715], ["F", "2c", 0.25, 0.25, 0.3378], ["F", "2c", 0.25, 0.25, 0.8412], ["F", "4f", 0.75, 0.25, 0.2448], ["F", "8h", 0.1267, 0.8733, 0.5], ["F", "8i", 0.25, 0.0764, 0.5887], ["F", "8j", 0.1212, 0.1212, 0.0909], ["F", "16k", 0.0516, 0.6225, 0.1629]], "relaxed_in": "r²SCAN", "starting_structure": "a measured one from the Crystallography Open Database"}, "values": {"electron_frohlich_coupling": 3.29, "electron_polaron_binding_meV": 269, "electron_polaron_mass_m_e": 1.2, "hole_frohlich_coupling": 9.19, "hole_polaron_binding_meV": null, "hole_polaron_mass_m_e": null, "mean_longitudinal_polar_phonon_meV": 78}, "ground_state": {"method": "r²SCAN", "program": "dft", "energy_above_hull_meV_per_atom": 23, "magnetic_order": "none"}, "notes_on_the_results": {"notes": ["ε∞ is 1.85 and ε₀ is 4.65, and 1/ε∞ − 1/ε₀, as a mean over directions, is 0.325. The longitudinal polar modes that screen most lie between 49 and 102 meV.", "Electrons, at Γ: the conductivity mass is 0.57, and α uses ⟨√m⟩² = 0.57. Summed over the polar modes, α is 3.29, and with a mean phonon of 78 meV the length √(ħ/2mω) is 9.3 Å. The polaron is bound by 269 meV, and its mass is 1.2.", "Holes, at Γ: the conductivity mass is 4.1, and α uses ⟨√m⟩² = 4.5. Summed over the polar modes, α is 9.19, and with a mean phonon of 78 meV the length √(ħ/2mω) is 3.3 Å. The polaron is bound by 927 meV, and its mass is 520. With the band's anisotropy, the coupling is taken to add to the polaron's mass as α = 10.23 would in a round band. By direction and band, the masses run from about 3.1 to 11 or more, so one mass stands for them only roughly. The polaron's binding and mass count as no value, since so strongly coupled a carrier may well trap itself and hop, which a large polaron's model doesn't describe.", "The lowest vibration at Γ, at 13 cm⁻¹, is too near zero to tell whether the crystal would distort.", "The remaining notes are on the crystal's structure and ground state.", "The crystal lies 23 meV per atom above another structure of this formula, a measured one (COD 1000467) in space group R-3c."]}, "run_times": {"this_property": ["r²SCAN DFPT Γ-point phonons, permittivity and Born charges with their ground state (64 atoms, 16 k-points, further k-points of its own for the field's response): 3.8 min on 16 vCPUs (AMD EPYC).", "r²SCAN single point with band energies (64 atoms, 16 k-points, bands at 49 k-points): 38 s on 16 vCPUs (AMD EPYC).", "Together these used 71 vCPU-minutes."]}}